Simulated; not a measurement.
{"formula": "Mg5FeO6", "space_group": "C2/m", "property": "band gap and magnetic moments under pressure", "method": {"name": "r²SCAN+U (U = 2.5 eV on Fe), from cells of slightly less and more volume with the shape and atoms relaxed, at 0 K", "program": "dft", "known_error": "In our tests of r²SCAN on nine mostly stiff crystals without moments, the gap's dE/d ln V was on average 1.0 eV from the measured one and its dE/dP 7 meV per GPa, though a soft crystal's error per GPa can be many times that, and those tests say nothing of a magnet's slopes."}, "notes": ["The remaining notes are on the crystal's structure and ground state.", "In our tests on oxides, the gap in r²SCAN with a U missed measured ones by 0.5 eV on average, and was about as often too wide as too narrow.", "r²SCAN+U can choose the wrong magnetic order, or give one to a crystal that really has none."], "caution": "Some of these results are doubtful; see the notes after them.", "structure": {"cell": {"a": 5.19, "b": 8.976, "c": 5.189, "beta": 110.05}, "sites": [["Mg", "2a", 0, 0, 0], ["Mg", "4g", 0, 0.3347, 0], ["Mg", "4h", 0, 0.1653, 0.5], ["Fe", "2d", 0, 0.5, 0.5], ["O", "4i", 0.2426, 0, 0.7577], ["O", "8j", 0.2484, 0.1701, 0.2491]], "relaxed_in": "r²SCAN+U (U = 2.5 eV on Fe)", "starting_structure": "a calculated one from the Alexandria database"}, "values": {"gap_slope_with_pressure_meV_per_GPa": null, "gap_slope_with_log_volume_eV": null, "least_direct_gap_slope_with_log_volume_eV": null, "log_moment_slope_with_log_volume": 0.0, "hydrostatic_bulk_modulus_GPa": 169}, "ground_state": {"method": "r²SCAN+U", "program": "dft", "energy_above_hull_meV_per_atom": 10, "band_gap_eV": 3.19, "magnetic_order": "antiferromagnetic"}, "notes_on_the_results": {"notes": ["With 2% less and more volume (steps of 0.02 in ln V), and the shape and atoms relaxed, in the same magnetic order, the pressure changes by +3.52 and −3.24 GPa, which is a bulk modulus of 169 GPa. Each 1% of volume changes a by 0.34%, b by 0.33% and c by 0.34%, and the angles too.", "The r²SCAN+U gap changes by −16 meV when squeezed and by −30 meV when stretched. Those make no single slope. The squeezed side alone gives a dE/d ln V of 0.82 eV and the stretched side −1.49, and neither counts as a result.", "The least direct gap changes by −16 meV when squeezed and by −59 meV when stretched. Those make no single slope. The squeezed side alone gives a dE/d ln V of 0.79 eV and the stretched side −2.95, and neither counts as a result.", "The integral of the spin density's size, which is 0.34 μB per atom, changes by −0.01% when squeezed and by 0.00% when stretched, so d ln m/d ln V is 0.00.", "Its elastic constants didn't settle whether the structure is mechanically stable, and these results are for it with its symmetry kept.", "The remaining notes are on the crystal's structure and ground state.", "The lowest calculated mixture of competing phases rests on the fitted energy of Fe, with which that metal's compounds are usually off by 0.1 eV for each of its atoms, and seldom by over 0.3. Alloys and other metal-rich compounds of Fe are left out in r²SCAN+U, and one of them might lower the mixture."]}, "run_times": {"this_property": ["r²SCAN+U relaxation in a fixed cell, 7 runs (24 atoms, 180 k-points, spin-polarised): from 20 s to 68 s (both of those: 3 steps) on 16 vCPUs (Intel Xeon), summing to 5.0 min.", "r²SCAN+U single point with band energies, 3 runs (24 atoms, 180 k-points, bands at 57 k-points, spin-polarised): 28 to 39 s each on 16 vCPUs (Intel Xeon), summing to 99 s.", "Together these used 1.8 vCPU-hours."]}}